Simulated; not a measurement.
{"material": "amorphous SiO₂/largely crystalline HfO₂ with an oxide layer of 75% Sc and 25% Bi", "family": "dipole layers between amorphous silica and largely crystalline hafnia", "design": {"dopant": "Bi", "codopant": "Sc", "share": 75}, "added_cations_1e14_per_cm2": {"Bi": 1.81, "Sc": 5.44}, "method": "Learned potentials made this structure. NEP89 quenched the two films, and PET-MAD relaxed them, and then, with every mass set to 25 u, melted the middle of the stack at 5000 K, held it at 3200 K for 4.5 ps, cooled it to 1400 K in 9 ps and then to 100 K, and relaxed it. r²SCAN at 500 eV (PAW, Γ point, dipole correction) then relaxed it for up to 12 steps, towards 0.12 eV/Å. Atoms tagged 0 stayed where the potentials put them, and those tagged 2 moved as one body. The undoped stacks' and crystalline oxides' values were calculated beforehand in the DFT code, with the same PAW files. A threshold shift is the vacuum step of a blank, which is the same stack with a layer of HfO₂, less this stack's.", "check_against_measurements": "This method missed its check: for six elements, differences between mean shifts were 0.32 V off, where 0.25 was allowed and predicting no change gives 0.44. That supports a large change's direction, and not its size. The other quantities are unchecked. No measured shift was compared for Bi. Measured with Sc alone, in other stacks: −0.05 V for a whole film of its oxide, with fixed charge taken out (Adachi et al., ECS Transactions 11(4), 157, 2007).", "limits": "There is no silicon channel, gate metal or fixed charge, and the layer was put at the interface by hand. The potentials have no explicit long-range electrostatics. PET-MAD's energies favour large dipoles more than r²SCAN's do, so it probably exaggerates differences between layers. The slab's free faces can set its gap. The melt's height is fixed by an assumed volume for each oxide, which the added thickness mostly repeats.", "note": "This is one small glass. Its step scatters from glass to glass by 0.6 to 1.2 V, depending on the layer, so only the mean of many is a prediction. A state's shares are as the DFT code divides it among the atoms, and another division would give other shares.", "zero_of_the_shifts": "The blank only adds HfO₂ to HfO₂, which should shift nothing, yet its vacuum step lies 0.26 ± 0.05 V from that of the stack with no layer, for an unknown cause. So the zero of these shifts is unsure by about that much, and those from the blank were mostly more negative than the measured ones.", "threshold_shift_of_all_cells_V": {"mean": -0.292, "standard_error": 0.066, "cells": 126, "mean_from_the_stack_with_no_layer": -0.022}, "r2SCAN": {"vacuum_step_hafnia_less_silica_eV": -0.881, "slab_gap_eV": 3.863, "highest_filled_state_shares": {"O": 0.92, "Si": 0.01, "Hf": 0.02, "Sc": 0.03, "Bi": 0.02}, "lowest_empty_state_shares": {"O": 0.41, "Si": 0.02, "Hf": 0.05, "Sc": 0.1, "Bi": 0.41}, "threshold_shift_V": 0.133, "largest_force_left_eV_per_angstrom": 0.089, "dopants": {"Bi": {"effective_coordination_number": 3.38, "oxygen_bond_angstrom": 2.166, "share_of_its_oxygens_on_Si": 0.29, "share_of_its_oxygens_on_Hf": 0.57}, "Sc": {"effective_coordination_number": 4.75, "oxygen_bond_angstrom": 2.06, "share_of_its_oxygens_on_Si": 0.18, "share_of_its_oxygens_on_Hf": 0.77}}, "Si_O_Si_bridges": 45, "oxygens_on_one_Si": 6, "O_O_bonds": 0}, "structure_from_the_learned_potentials": {"cell_angstrom": [10.5, 10.5, 29.0], "elements": "O Si Si O Si Si O O O O O O O O Si Si O Si O O Si O Si O O O O O O O O O Si Si Si Si O Si O O O O O O O O O Si Si Si O O Si O Si Si Si O O Si O Si O O O O O O O O Si O O O O Hf O Hf Hf O O Hf O O Hf O O O O O O O O O Hf O O O O Hf Hf O Hf Hf Hf O O Hf O Hf O O Hf Hf Hf O Hf O Hf Hf O Hf O O O O O O O O O O O O Hf O O Hf O O Hf Hf O O Sc O Sc Sc Sc Sc O O O O O O O O O Bi Bi O O Sc", "tags": "00111101010010011110101010000111100000111001111110000100010111100000100121211221211121122222111212121221122221222221121211111112212111122221121211111111111111111111", "positions_angstrom": [[3.792, 8.636, 7.756], [7.759, 6.128, 6.023], [10.057, 1.325, 9.655], [4.53, 1.1, 12.586], [0.212, 8.672, 9.098], [2.036, 9.283, 11.208], [2.529, 9.743, 5.827], [4.079, 5.18, 9.966], [0.84, 8.974, 7.63], [9.653, 7.415, 9.047], [9.82, 1.981, 8.158], [0.315, 0.647, 6.138], [1.302, 8.222, 10.232], [5.934, 2.507, 5.732], [5.158, 8.145, 8.497], [5.697, 0.135, 13.173], [7.767, 3.138, 11.697], [3.186, 1.07, 9.259], [4.079, 2.2, 16.392], [5.305, 6.587, 8.115], [0.748, 10.212, 13.918], [7.894, 6.068, 7.634], [4.939, 5.152, 11.351], [7.062, 10.428, 5.687], [6.657, 3.337, 9.38], [6.581, 5.103, 5.575], [7.075, 1.338, 7.884], [5.059, 8.904, 5.449], [7.426, 7.683, 5.614], [5.072, 8.265, 10.106], [3.164, 8.424, 12.085], [6.193, 1.162, 10.499], [7.477, 4.184, 10.482], [0.003, 4.905, 6.162], [1.467, 10.311, 6.911], [2.9, 5.617, 5.956], [6.392, 8.9, 7.754], [5.436, 4.038, 6.04], [4.694, 3.742, 12.074], [4.726, 6.562, 12.231], [8.693, 1.084, 10.5], [0.161, 3.307, 6.008], [8.515, 2.015, 5.836], [6.511, 5.358, 11.016], [1.045, 9.844, 12.338], [0.484, 2.32, 10.494], [3.3, 2.266, 10.402], [7.5, 1.538, 11.419], [6.079, 1.838, 9.031], [7.073, 1.446, 6.266], [10.377, 5.223, 7.76], [4.625, 1.343, 8.464], [3.629, 8.592, 6.12], [8.797, 4.93, 9.888], [6.535, 8.962, 6.115], [9.963, 1.967, 6.538], [4.356, 5.309, 8.379], [2.133, 0.078, 14.619], [9.2, 5.596, 5.44], [3.736, 2.39, 12.009], [2.907, 10.292, 10.262], [4.727, 8.137, 11.67], [10.38, 10.206, 9.535], [1.372, 5.433, 5.488], [4.016, 4.548, 5.369], [2.956, 5.472, 7.581], [5.168, 4.098, 7.655], [2.117, 0.875, 7.985], [7.181, 0.779, 12.807], [3.246, 7.139, 5.548], [9.157, 5.873, 8.613], [5.67, 0.02, 14.755], [4.262, 7.43, 23.631], [10.016, 0.793, 13.907], [0.765, 10.244, 23.586], [5.962, 10.183, 19.451], [4.248, 8.993, 19.959], [0.764, 3.624, 22.096], [4.265, 8.876, 22.109], [9.228, 3.855, 17.938], [6.016, 5.039, 21.615], [2.687, 10.237, 19.464], [0.8, 9.477, 19.911], [5.339, 5.884, 17.305], [4.263, 3.624, 22.099], [7.53, 6.233, 19.347], [6.088, 8.601, 17.959], [6.016, 10.289, 21.625], [0.763, 4.99, 23.571], [7.762, 10.244, 23.586], [7.766, 4.991, 23.572], [2.514, 5.038, 21.616], [7.701, 3.791, 20.001], [7.689, 0.943, 19.753], [2.691, 5.322, 19.41], [7.761, 2.186, 23.627], [0.657, 4.778, 16.631], [7.761, 7.431, 23.63], [5.974, 3.524, 18.044], [6.013, 6.286, 23.201], [8.001, 7.788, 18.168], [4.262, 2.184, 23.63], [0.764, 8.878, 22.112], [0.78, 3.073, 17.887], [7.81, 2.354, 18.368], [2.514, 2.51, 21.814], [9.514, 7.763, 21.82], [7.764, 8.877, 22.11], [9.512, 10.29, 21.63], [5.867, 5.111, 19.368], [6.013, 7.763, 21.819], [2.513, 10.29, 21.627], [9.513, 6.285, 23.202], [9.512, 1.043, 23.21], [2.513, 6.286, 23.201], [5.915, 1.02, 17.939], [9.31, 5.11, 19.492], [0.764, 2.186, 23.626], [9.491, 10.377, 19.5], [6.013, 1.039, 23.208], [4.234, 3.875, 20.016], [3.003, 6.658, 13.951], [4.289, 0.96, 19.893], [9.968, 1.634, 18.715], [0.776, 4.247, 19.749], [8.683, 7.395, 16.273], [7.854, 8.972, 19.94], [9.513, 2.511, 21.816], [4.268, 10.242, 23.583], [9.894, 6.769, 18.564], [4.265, 4.99, 23.572], [6.203, 3.387, 15.246], [0.041, 3.864, 13.534], [9.114, 9.526, 17.69], [4.813, 4.247, 16.227], [9.514, 5.038, 21.614], [6.012, 2.511, 21.815], [7.762, 3.625, 22.097], [2.514, 7.764, 21.819], [2.167, 1.452, 18.339], [4.162, 7.687, 17.498], [2.514, 1.041, 23.209], [0.914, 2.318, 15.972], [0.764, 7.43, 23.63], [4.207, 2.37, 18.561], [8.048, 1.525, 16.503], [1.509, 4.355, 14.806], [2.613, 0.786, 16.335], [0.52, 6.713, 16.767], [1.092, 3.734, 11.875], [1.335, 6.497, 14.906], [2.281, 6.793, 17.984], [3.174, 9.625, 17.544], [2.856, 3.986, 17.915], [2.125, 5.363, 12.62], [5.652, 9.131, 12.507], [0.09, 8.989, 14.826], [4.343, 6.421, 19.527], [3.917, 7.585, 15.546], [8.664, 9.368, 15.525], [9.415, 2.538, 14.879], [3.539, 4.918, 14.852], [2.412, 2.642, 12.862], [6.056, 1.513, 15.958]]}, "structure_after_r2SCAN": {"cell_angstrom": [10.5, 10.5, 29.0], "elements": "O Si Si O Si Si O O O O O O O O Si Si O Si O O Si O Si O O O O O O O O O Si Si Si Si O Si O O O O O O O O O Si Si Si O O Si O Si Si Si O O Si O Si O O O O O O O O Si O O O O Hf O Hf Hf O O Hf O O Hf O O O O O O O O O Hf O O O O Hf Hf O Hf Hf Hf O O Hf O Hf O O Hf Hf Hf O Hf O Hf Hf O Hf O O O O O O O O O O O O Hf O O Hf O O Hf Hf O O Sc O Sc Sc Sc Sc O O O O O O O O O Bi Bi O O Sc", "tags": "00111101010010011110101010000111100000111001111110000100010111100000100121211221211121122222111212121221122221222221121211111112212111122221121211111111111111111111", "positions_angstrom": [[3.792, 8.636, 7.756], [7.759, 6.128, 6.023], [10.032, 1.28, 9.642], [4.422, 1.103, 12.469], [0.196, 8.648, 9.071], [2.034, 9.269, 11.097], [2.529, 9.743, 5.827], [4.081, 5.176, 9.951], [0.84, 8.974, 7.63], [9.632, 7.404, 9.048], [9.82, 1.981, 8.158], [0.315, 0.647, 6.138], [1.358, 8.186, 10.112], [5.934, 2.507, 5.732], [5.158, 8.145, 8.497], [5.567, 0.144, 13.086], [7.755, 3.132, 11.696], [3.178, 1.093, 9.241], [3.991, 2.295, 16.004], [5.305, 6.587, 8.115], [0.617, 10.275, 13.651], [7.894, 6.068, 7.634], [4.929, 5.158, 11.336], [7.062, 10.428, 5.687], [6.672, 3.33, 9.374], [6.581, 5.103, 5.575], [7.075, 1.338, 7.884], [5.059, 8.904, 5.449], [7.426, 7.683, 5.614], [5.072, 8.278, 10.087], [3.142, 8.43, 12.013], [6.192, 1.146, 10.478], [7.477, 4.184, 10.481], [0.003, 4.905, 6.162], [1.467, 10.311, 6.911], [2.9, 5.617, 5.956], [6.392, 8.9, 7.754], [5.436, 4.038, 6.04], [4.715, 3.728, 12.025], [4.739, 6.578, 12.191], [8.688, 1.069, 10.531], [0.161, 3.307, 6.008], [8.515, 2.015, 5.836], [6.507, 5.358, 10.993], [0.922, 9.794, 12.112], [0.521, 2.24, 10.426], [3.248, 2.315, 10.352], [7.474, 1.534, 11.417], [6.076, 1.84, 9.023], [7.073, 1.446, 6.266], [10.377, 5.223, 7.76], [4.625, 1.343, 8.464], [3.629, 8.592, 6.12], [8.806, 4.918, 9.882], [6.535, 8.962, 6.115], [9.963, 1.967, 6.538], [4.356, 5.309, 8.379], [2.038, 0.144, 14.258], [9.2, 5.596, 5.44], [3.676, 2.446, 11.959], [2.931, 10.301, 10.22], [4.716, 8.132, 11.636], [10.304, 10.16, 9.498], [1.372, 5.433, 5.488], [4.016, 4.548, 5.369], [2.956, 5.472, 7.581], [5.168, 4.098, 7.655], [2.117, 0.875, 7.985], [7.066, 0.827, 12.82], [3.246, 7.139, 5.548], [9.157, 5.873, 8.613], [5.423, 0.001, 14.654], [4.105, 7.422, 23.213], [9.896, 0.854, 13.563], [0.607, 10.236, 23.168], [5.819, 10.205, 19.048], [4.078, 8.988, 19.519], [0.607, 3.617, 21.678], [4.107, 8.868, 21.691], [9.083, 3.853, 17.541], [5.859, 5.032, 21.196], [2.53, 10.257, 19.054], [0.65, 9.474, 19.494], [5.286, 5.955, 16.939], [4.106, 3.616, 21.68], [7.384, 6.236, 18.978], [5.934, 8.651, 17.575], [5.858, 10.281, 21.206], [0.606, 4.982, 23.153], [7.604, 10.236, 23.168], [7.609, 4.983, 23.153], [2.357, 5.03, 21.197], [7.55, 3.788, 19.588], [7.558, 0.935, 19.384], [2.523, 5.335, 19.003], [7.604, 2.178, 23.209], [0.52, 4.798, 16.317], [7.604, 7.423, 23.212], [5.849, 3.554, 17.622], [5.855, 6.278, 22.783], [7.809, 7.768, 17.764], [4.104, 2.176, 23.211], [0.607, 8.87, 21.693], [0.632, 3.067, 17.517], [7.696, 2.351, 18.011], [2.357, 2.502, 21.396], [9.357, 7.755, 21.402], [7.606, 8.869, 21.692], [9.355, 10.282, 21.212], [5.722, 5.123, 18.968], [5.855, 7.755, 21.4], [2.356, 10.283, 21.209], [9.356, 6.277, 22.783], [9.355, 1.035, 22.792], [2.356, 6.278, 22.783], [5.815, 1.077, 17.573], [9.158, 5.116, 19.084], [0.606, 2.178, 23.208], [9.34, 10.354, 19.095], [5.856, 1.031, 22.79], [4.097, 3.887, 19.607], [2.831, 6.698, 13.681], [4.141, 0.964, 19.478], [9.822, 1.616, 18.325], [0.622, 4.247, 19.351], [8.507, 7.404, 15.877], [7.707, 8.959, 19.525], [9.355, 2.503, 21.398], [4.11, 10.234, 23.165], [9.718, 6.779, 18.172], [4.107, 4.982, 23.154], [6.132, 3.47, 14.831], [-0.017, 3.954, 13.229], [8.929, 9.525, 17.284], [4.766, 4.325, 15.841], [9.357, 5.03, 21.196], [5.854, 2.503, 21.397], [7.605, 3.617, 21.679], [2.357, 7.756, 21.401], [2.04, 1.475, 17.929], [4.021, 7.719, 17.194], [2.356, 1.033, 22.791], [0.776, 2.365, 15.59], [0.606, 7.422, 23.212], [4.073, 2.406, 18.168], [7.957, 1.557, 16.113], [1.448, 4.284, 14.562], [2.58, 0.813, 15.957], [0.366, 6.738, 16.401], [1.094, 3.818, 11.634], [1.142, 6.474, 14.54], [2.108, 6.83, 17.628], [3.045, 9.659, 17.149], [2.709, 4.012, 17.523], [2.141, 5.43, 12.21], [5.64, 9.152, 12.429], [-0.011, 9.087, 14.612], [4.188, 6.425, 19.109], [3.763, 7.612, 15.24], [8.502, 9.39, 15.158], [9.266, 2.627, 14.497], [3.399, 4.962, 14.55], [2.367, 2.774, 12.806], [5.97, 1.616, 15.621]]}, "run_times": ["melt and quench of 2 cells with the learned potential PET-MAD, 64 runs (164 atoms): 3,296 to 5,388 s each on 4 vCPUs (AMD EPYC).", "r²SCAN relaxation, 126 runs (164 atoms): 92 to 1,962 s each on 16 vCPUs (AMD EPYC, Intel Xeon).", "HSE06 single point, 4 runs (164 atoms): 405 to 858 s each on 16 vCPUs (AMD EPYC, Intel Xeon)."]}